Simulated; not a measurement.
{"formula": "Cu2MgSnSe4", "space_group": "I-4", "property": "band gap", "method": {"name": "HSE06, without phonons or spin–orbit coupling, but for the values that name the coupling", "program": "dft", "known_error": "In our tests on 80 compounds of Cu or Ag, HSE06 missed the measured gap by 0.35 eV on average, and was usually too narrow."}, "notes": ["The change that spin–orbit coupling makes to the gap is from HSE06 made self-consistent with it.", "The remaining notes are on the crystal's structure and ground state.", "The ground state's two gaps alone don't show whether spin–orbit coupling has inverted the bands."], "values": {"band_gap_eV": 0.97, "gap_type": "direct", "valence_top_at": "Γ", "conduction_bottom_at": "Γ", "least_direct_gap_eV": 0.97, "band_gap_with_spin_orbit_eV": 0.89, "least_direct_gap_with_spin_orbit_eV": 0.89}, "structure": {"cell": {"a": 5.755, "c": 11.592}, "sites": [["Cu", "2a", 0, 0, 0], ["Cu", "2c", 0, 0.5, 0.25], ["Mg", "2b", 0, 0, 0.5], ["Sn", "2d", 0, 0.5, 0.75], ["Se", "8g", 0.2267, 0.25, 0.1239]], "relaxed_in": "r²SCAN", "starting_structure": "a calculated one from the Open Quantum Materials Database"}, "ground_state": {"method": "r²SCAN", "program": "dft", "energy_above_hull_meV_per_atom": 21, "band_gap_eV": 0.27, "band_gap_with_spin_orbit_eV": 0.23, "magnetic_order": "none"}, "run_times": {"this_property": ["HSE06 single point with band energies, 2 runs (8 atoms, 75 k-points): 44 s (bands at 1 k-point) and 69 s (bands at 3 k-points) on 16 vCPUs (AMD EPYC).", "HSE06 single point (8 atoms, 75 k-points): 38 s on 16 vCPUs (AMD EPYC).", "HSE06+SOC single point (8 atoms, 75 k-points): 5.2 min on 16 vCPUs (AMD EPYC).", "HSE06+SOC single point with band energies (8 atoms, 75 k-points, bands at 3 k-points): 4.3 min on 32 vCPUs (AMD EPYC).", "Together these used 4.3 vCPU-hours."]}}